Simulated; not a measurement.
{"material": "amorphous SiO₂/largely crystalline HfO₂ with an oxide layer of 75% Mo and 25% Te", "family": "dipole layers between amorphous silica and largely crystalline hafnia", "design": {"dopant": "Te", "codopant": "Mo", "share": 75}, "added_cations_1e14_per_cm2": {"Mo": 5.44, "Te": 1.81}, "method": "Learned potentials made this structure. NEP89 quenched the two films, and PET-MAD relaxed them, and then, with every mass set to 25 u, melted the middle of the stack at 5000 K, held it at 3200 K for 4.5 ps, cooled it to 1400 K in 9 ps and then to 100 K, and relaxed it. r²SCAN at 500 eV (PAW, Γ point, dipole correction) then relaxed it for up to 12 steps, towards 0.12 eV/Å. Atoms tagged 0 stayed where the potentials put them, and those tagged 2 moved as one body. The undoped stacks' and crystalline oxides' values were calculated beforehand in the DFT code, with the same PAW files. A threshold shift is the vacuum step of a blank, which is the same stack with a layer of HfO₂, less this stack's.", "check_against_measurements": "This method missed its check: for six elements, differences between mean shifts were 0.32 V off, where 0.25 was allowed and predicting no change gives 0.44. That supports a large change's direction, and not its size. The other quantities are unchecked. No measured shift was compared for Mo. No measured shift was compared for Te.", "limits": "There is no silicon channel, gate metal or fixed charge, and the layer was put at the interface by hand. The potentials have no explicit long-range electrostatics. PET-MAD's energies favour large dipoles more than r²SCAN's do, so it probably exaggerates differences between layers. The slab's free faces can set its gap. The melt's height is fixed by an assumed volume for each oxide, which the added thickness mostly repeats.", "note": "This is one small glass. Its step scatters from glass to glass by 0.6 to 1.2 V, depending on the layer, so only the mean of many is a prediction. A state's shares are as the DFT code divides it among the atoms, and another division would give other shares.", "zero_of_the_shifts": "The blank only adds HfO₂ to HfO₂, which should shift nothing, yet its vacuum step lies 0.26 ± 0.05 V from that of the stack with no layer, for an unknown cause. So the zero of these shifts is unsure by about that much, and those from the blank were mostly more negative than the measured ones.", "threshold_shift_of_all_cells_V": {"mean": -0.479, "standard_error": 0.072, "cells": 123, "mean_from_the_stack_with_no_layer": -0.195}, "r2SCAN": {"vacuum_step_hafnia_less_silica_eV": -1.201, "slab_gap_eV": 2.764, "highest_filled_state_shares": {"O": 0.95, "Si": 0.0, "Hf": 0.04, "Mo": 0.0, "Te": 0.0}, "lowest_empty_state_shares": {"O": 0.4, "Si": 0.0, "Hf": 0.04, "Mo": 0.56, "Te": 0.0}, "threshold_shift_V": 0.405, "largest_force_left_eV_per_angstrom": 0.573, "dopants": {"Mo": {"effective_coordination_number": 3.73, "oxygen_bond_angstrom": 1.77, "share_of_its_oxygens_on_Si": 0.09, "share_of_its_oxygens_on_Hf": 0.32}, "Te": {"effective_coordination_number": 3.24, "oxygen_bond_angstrom": 1.927, "share_of_its_oxygens_on_Si": 0.0, "share_of_its_oxygens_on_Hf": 0.5}}, "Si_O_Si_bridges": 47, "oxygens_on_one_Si": 2, "O_O_bonds": 0}, "structure_from_the_learned_potentials": {"cell_angstrom": [10.5, 10.5, 31.0], "elements": "O Si O O Si O O O Si O O O Si Si O O Si O O Si Si Si O O O O O O O Si Si O O Si O Si Si O Si O O O O O O O Si O O Si O Si O Si O Si O O O Si O O O Si O O Si Si O O O O O O Hf O O Hf O Hf O Hf O O Hf O O O O O O Hf O O Hf Hf O O Hf O Hf O O O O O O Hf Hf Hf O Hf O Hf Hf O Hf O O O O Hf O O O Hf Hf O O Hf O O O Hf O O Hf O O O Hf O O O Mo O O Mo O O Mo O O O Te Te Mo O O O O O O O O Mo O O Mo O O O O O", "tags": "111010011110011110000000011011011100110100001000111110100110100100001011222122221211212122112121111122112111112221121122112212211222121112221221111111111111111111111111111111", "positions_angstrom": [[0.34, 8.492, 12.833], [9.742, 9.542, 12.286], [5.994, 6.21, 9.314], [5.727, 4.44, 7.558], [2.904, 8.038, 11.291], [9.86, 3.636, 6.158], [4.069, 10.345, 7.897], [9.532, 9.489, 10.651], [0.696, 1.667, 12.093], [6.812, 3.86, 9.913], [3.444, 5.954, 18.15], [3.89, 1.062, 5.554], [5.192, 7.603, 6.342], [6.095, 1.053, 11.117], [0.886, 4.98, 10.341], [3.244, 5.696, 9.297], [1.68, 6.122, 9.487], [2.062, 2.992, 5.907], [9.553, 6.292, 6.316], [6.739, 4.906, 8.716], [4.602, 10.347, 6.352], [10.162, 10.208, 6.784], [0.714, 2.523, 8.094], [4.682, 3.587, 5.47], [3.867, 2.398, 7.813], [4.147, 1.636, 15.095], [2.217, 1.37, 12.53], [0.279, 1.008, 5.987], [8.91, 2.295, 9.42], [8.538, 8.666, 9.624], [3.622, 2.554, 6.193], [1.703, 7.576, 10.262], [4.772, 1.202, 12.048], [7.068, 8.688, 11.955], [6.201, 0.14, 6.519], [4.479, 6.776, 9.186], [1.044, 7.088, 13.25], [0.599, 1.468, 10.497], [4.22, 1.172, 8.839], [3.146, 1.07, 10.03], [7.399, 4.626, 5.582], [4.439, 8.884, 5.644], [8.222, 4.952, 8.029], [5.248, 6.187, 5.548], [5.669, 1.305, 9.556], [1.017, 6.368, 8.024], [5.783, 4.693, 5.965], [9.318, 7.638, 8.652], [0.164, 5.846, 12.672], [0.017, 4.585, 11.674], [3.024, 9.579, 11.712], [3.312, 0.665, 11.596], [10.188, 0.552, 12.716], [8.778, 4.847, 6.482], [6.494, 10.017, 11.283], [7.301, 9.563, 7.022], [8.658, 9.953, 6.243], [1.211, 9.649, 16.646], [2.559, 7.168, 12.635], [10.303, 7.266, 7.408], [7.346, 2.003, 11.529], [10.142, 0.188, 8.338], [4.367, 7.405, 7.713], [8.068, 3.096, 10.554], [7.586, 9.566, 8.624], [0.325, 8.695, 6.754], [10.347, 1.604, 9.106], [0.586, 2.57, 6.479], [8.983, 4.234, 11.26], [6.732, 8.081, 6.619], [8.311, 9.105, 12.929], [4.284, 7.743, 10.474], [8.754, 9.569, 23.515], [5.255, 6.846, 23.715], [1.756, 8.32, 25.1], [6.753, 2.987, 21.208], [3.497, 1.924, 25.524], [0.002, 0.484, 23.994], [5.248, 4.317, 23.518], [0.002, 5.733, 24.001], [8.872, 5.397, 19.89], [5.257, 8.32, 25.105], [3.411, 5.511, 21.858], [0.07, 2.897, 21.614], [7.003, 0.482, 24.002], [10.465, 8.157, 21.678], [7.001, 1.922, 25.529], [5.267, 5.993, 20.172], [0.005, 9.615, 25.468], [1.753, 6.846, 23.712], [8.803, 0.116, 19.842], [8.725, 4.051, 21.364], [1.751, 1.596, 23.708], [1.732, 0.274, 20.014], [8.749, 3.069, 25.105], [1.71, 9.333, 21.435], [3.424, 0.224, 21.88], [1.713, 7.928, 19.911], [7.18, 1.387, 19.993], [8.819, 2.646, 19.887], [1.749, 3.068, 25.102], [7.008, 9.616, 25.478], [4.243, 3.694, 16.842], [6.931, 3.568, 15.841], [3.504, 7.176, 25.524], [3.577, 8.224, 21.717], [3.54, 2.948, 21.666], [5.211, 4.31, 21.385], [10.488, 1.452, 20.114], [3.436, 6.885, 20.229], [0.001, 1.921, 25.525], [3.503, 5.733, 23.999], [8.754, 6.846, 23.714], [3.386, 1.489, 20.189], [1.752, 4.02, 21.478], [8.752, 1.599, 23.712], [0.024, 6.745, 20.145], [8.912, 7.91, 19.733], [3.507, 9.618, 25.476], [0.006, 7.174, 25.529], [6.895, 7.548, 17.993], [8.724, 9.261, 21.357], [5.26, 9.567, 23.519], [5.253, 1.595, 23.715], [7.079, 5.418, 21.835], [8.756, 8.32, 25.102], [7.002, 5.731, 24.003], [0.073, 5.45, 21.814], [1.866, 5.32, 19.86], [3.502, 0.482, 23.998], [6.992, 4.364, 25.479], [1.759, 9.567, 23.515], [1.817, 2.85, 19.647], [5.249, 3.07, 25.104], [1.865, 3.836, 17.058], [5.26, 0.706, 20.248], [5.235, 9.509, 21.403], [8.743, 4.319, 23.521], [7.006, 7.172, 25.53], [1.749, 4.317, 23.518], [7.208, 6.595, 19.776], [10.494, 4.364, 25.475], [3.498, 4.367, 25.476], [2.938, 3.909, 14.194], [6.118, 3.652, 17.302], [0.061, 1.353, 18.03], [6.72, 5.004, 18.239], [2.991, 2.814, 15.467], [5.963, 7.959, 12.884], [6.819, 8.23, 21.088], [10.365, 6.509, 16.256], [3.697, 0.808, 18.153], [0.345, 6.562, 17.958], [9.023, 7.668, 16.125], [7.869, 8.996, 17.307], [4.538, 9.697, 17.762], [0.365, 0.622, 16.432], [4.423, 8.738, 19.429], [6.386, 10.176, 18.096], [6.602, 2.202, 18.206], [7.63, 7.828, 10.696], [4.56, 7.079, 15.302], [1.371, 1.821, 15.391], [0.462, 3.223, 12.442], [6.729, 8.942, 15.728], [6.088, 7.49, 14.71], [7.101, 0.174, 21.856], [9.742, 4.984, 15.953], [2.872, 4.317, 18.417], [9.329, 0.231, 15.753], [7.064, 6.131, 14.832], [10.449, 0.188, 21.831], [4.294, 3.537, 19.368], [1.082, 6.926, 14.874]]}, "structure_after_r2SCAN": {"cell_angstrom": [10.5, 10.5, 31.0], "elements": "O Si O O Si O O O Si O O O Si Si O O Si O O Si Si Si O O O O O O O Si Si O O Si O Si Si O Si O O O O O O O Si O O Si O Si O Si O Si O O O Si O O O Si O O Si Si O O O O O O Hf O O Hf O Hf O Hf O O Hf O O O O O O Hf O O Hf Hf O O Hf O Hf O O O O O O Hf Hf Hf O Hf O Hf Hf O Hf O O O O Hf O O O Hf Hf O O Hf O O O Hf O O Hf O O O Hf O O O Mo O O Mo O O Mo O O O Te Te Mo O O O O O O O O Mo O O Mo O O O O O", "tags": "111010011110011110000000011011011100110100001000111110100110100100001011222122221211212122112121111122112111112221121122112212211222121112221221111111111111111111111111111111", "positions_angstrom": [[0.342, 8.538, 12.737], [9.733, 9.604, 12.256], [5.995, 6.208, 9.317], [5.727, 4.44, 7.558], [2.891, 8.05, 11.264], [9.86, 3.636, 6.158], [4.069, 10.345, 7.897], [9.505, 9.549, 10.627], [0.705, 1.705, 12.088], [6.816, 3.852, 9.909], [3.687, 6.073, 18.022], [3.89, 1.062, 5.554], [5.192, 7.603, 6.342], [6.084, 1.002, 11.127], [0.87, 5.019, 10.349], [3.241, 5.7, 9.307], [1.678, 6.136, 9.483], [2.062, 2.992, 5.907], [9.553, 6.292, 6.316], [6.739, 4.906, 8.716], [4.602, 10.347, 6.352], [10.162, 10.208, 6.784], [0.714, 2.523, 8.094], [4.682, 3.587, 5.47], [3.867, 2.398, 7.813], [4.769, 1.418, 15.359], [2.213, 1.37, 12.525], [0.279, 1.008, 5.987], [8.901, 2.281, 9.404], [8.544, 8.675, 9.617], [3.622, 2.554, 6.193], [1.701, 7.609, 10.221], [4.763, 1.193, 12.056], [7.089, 8.644, 11.971], [6.201, 0.14, 6.519], [4.479, 6.776, 9.186], [1.008, 7.138, 13.197], [0.607, 1.506, 10.494], [4.22, 1.172, 8.839], [3.141, 1.066, 10.025], [7.399, 4.626, 5.582], [4.439, 8.884, 5.644], [8.222, 4.952, 8.029], [5.248, 6.187, 5.548], [5.666, 1.27, 9.567], [1.017, 6.368, 8.024], [5.783, 4.693, 5.965], [9.318, 7.638, 8.652], [0.11, 5.881, 12.67], [0.005, 4.605, 11.675], [3.02, 9.579, 11.721], [3.303, 0.665, 11.589], [10.169, 0.609, 12.696], [8.778, 4.847, 6.482], [6.417, 9.946, 11.324], [7.301, 9.563, 7.022], [8.658, 9.953, 6.243], [2.011, 9.625, 17.062], [2.526, 7.152, 12.588], [10.303, 7.266, 7.408], [7.346, 1.949, 11.507], [10.142, 0.188, 8.338], [4.367, 7.405, 7.713], [8.058, 3.066, 10.549], [7.586, 9.566, 8.624], [0.325, 8.695, 6.754], [10.347, 1.604, 9.106], [0.586, 2.57, 6.479], [8.984, 4.194, 11.265], [6.732, 8.081, 6.619], [8.317, 9.154, 12.919], [4.28, 7.751, 10.469], [8.985, 9.732, 23.438], [5.486, 7.01, 23.637], [1.986, 8.484, 25.023], [6.993, 3.175, 21.156], [3.728, 2.088, 25.446], [0.232, 0.647, 23.916], [5.479, 4.48, 23.44], [0.232, 5.896, 23.924], [9.124, 5.546, 19.837], [5.488, 8.483, 25.027], [3.636, 5.682, 21.766], [0.312, 3.059, 21.55], [7.234, 0.646, 23.924], [10.68, 8.326, 21.59], [7.231, 2.085, 25.452], [5.493, 6.132, 20.074], [0.236, 9.779, 25.39], [1.984, 7.009, 23.635], [9.007, 0.276, 19.77], [8.983, 4.209, 21.302], [1.982, 1.76, 23.631], [1.983, 0.427, 19.974], [8.98, 3.232, 25.028], [1.948, 9.474, 21.365], [3.677, 0.38, 21.806], [1.936, 8.066, 19.853], [7.415, 1.578, 19.958], [9.072, 2.805, 19.829], [1.98, 3.232, 25.024], [7.239, 9.779, 25.4], [4.724, 3.821, 16.742], [7.535, 3.612, 15.788], [3.735, 7.34, 25.446], [3.824, 8.37, 21.616], [3.775, 3.108, 21.606], [5.427, 4.479, 21.32], [10.724, 1.597, 20.048], [3.672, 7.052, 20.106], [0.232, 2.085, 25.448], [3.733, 5.896, 23.922], [8.984, 7.01, 23.636], [3.627, 1.65, 20.132], [1.983, 4.192, 21.394], [8.982, 1.763, 23.634], [0.24, 6.916, 20.064], [9.108, 8.056, 19.658], [3.738, 9.782, 25.398], [0.237, 7.337, 25.451], [6.906, 7.758, 18.04], [8.937, 9.424, 21.276], [5.491, 9.73, 23.442], [5.484, 1.759, 23.638], [7.313, 5.606, 21.743], [8.986, 8.483, 25.024], [7.233, 5.895, 23.925], [0.326, 5.617, 21.734], [2.118, 5.464, 19.738], [3.733, 0.646, 23.921], [7.223, 4.528, 25.401], [1.99, 9.731, 23.437], [2.046, 3.0, 19.586], [5.48, 3.234, 25.026], [2.316, 3.774, 16.955], [5.504, 0.859, 20.136], [5.455, 9.675, 21.318], [8.974, 4.482, 23.443], [7.237, 7.336, 25.452], [1.98, 4.481, 23.441], [7.44, 6.73, 19.745], [10.725, 4.528, 25.397], [3.728, 4.531, 25.398], [3.567, 3.516, 14.132], [6.585, 3.83, 17.151], [0.331, 1.336, 17.968], [7.12, 5.188, 18.127], [3.592, 2.637, 15.558], [6.078, 7.76, 12.883], [7.028, 8.401, 21.022], [10.393, 6.518, 16.22], [3.889, 1.078, 18.068], [0.492, 6.737, 17.873], [8.858, 7.422, 16.111], [7.841, 9.061, 17.134], [4.587, 9.905, 17.623], [1.002, 0.436, 16.573], [4.557, 8.978, 19.311], [6.466, 10.363, 17.814], [6.887, 2.405, 18.168], [7.668, 7.817, 10.7], [4.134, 7.736, 15.09], [1.999, 1.589, 15.498], [0.504, 3.266, 12.448], [6.677, 8.911, 15.589], [5.776, 7.522, 14.724], [7.322, 0.349, 21.784], [10.058, 4.883, 16.006], [3.154, 4.438, 18.349], [10.191, -0.243, 15.691], [6.206, 5.978, 15.274], [10.67, 0.346, 21.751], [4.533, 3.697, 19.325], [1.037, 7.06, 14.828]]}, "run_times": ["melt and quench of 2 cells with the learned potential PET-MAD, 64 runs (174 atoms): 2,649 to 7,517 s each on 4 vCPUs (AMD EPYC, Intel Xeon).", "r²SCAN relaxation, 128 runs (174 atoms): 119 to 996 s each on 16 vCPUs (AMD EPYC, Intel Xeon).", "HSE06 single point, 4 runs (174 atoms): 611 to 1,104 s each on 16 vCPUs (AMD EPYC, Intel Xeon)."]}